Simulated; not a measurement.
{"fragment": "SiCl2OH", "formula": "SiHOCl2", "face": "Mo₃Si(110)", "about": "Part of a network of reactions for the thermal atomic layer deposition of Mo3Si on itself. The slab was cut from the crystal at rev-vdW-DF2's lattice (a = 4.891 Å), and is 6.7 Å thick, with its lowest 44% of atoms held and Si outermost. In rev-vdW-DF2 it had the lowest surface energy of 15 endings of 5 low-index faces that aren't polar, each in its smallest cell, at chemical potentials midway between those of the film's equilibria with its two neighbouring solids. In rev-vdW-DF2's tests of this slab with Cl, CO and an adatom, a finer k-mesh than the energies' moved an energy of adsorption by up to 0.008 eV (0.5%), a wider cell (where the site was the same) by 0.005 eV (0.3%), and more held layers by 0.05 eV (3.1%), where the percentages are of those energies' mean size.", "method": "Plane-wave PAW DFT. rev-vdW-DF2 made the structures and vibrations, from starts that learned potentials proposed, and r²SCAN+rVV10, optB88-vdW and RPBE are single points on those structures. optB88-vdW is close kin to rev-vdW-DF2, so their agreement shows little, and RPBE has no dispersion, so it binds large fragments too weakly. A star marks what is adsorbed. Each fragment is alone in its cell on a clean face, where a film that grows is crowded and rough. Energies are electronic, with no zero-point energy unless they say so. The slab is Mo48Si24, with its lowest 32 atoms held, in a cell of 1.35 nm² by 25 Å, with a dipole correction. Its k-mesh is 2×2 shifted for structures and 3×3 shifted for energies, which are extrapolated from a Gaussian smearing of 0.2 eV. Each energy had a search for lower electronic states. rev-vdW-DF2's also tested for a magnet, and the other methods have spin only where it found one. Free molecules and solids were relaxed in rev-vdW-DF2 too, in cells and meshes of their own, and each method has one cutoff for them and the slab. Atoms count as bonded within 1.22 times the sum of their covalent radii plus 0.1 Å, and hollows of different stacking aren't told apart. Wavenumbers are with the slab held still, so by the reduced mass the stretch of a bond to one of its atoms is too low, by up to about half where that atom is much the lighter.", "search": "The learned potential PET-MAD relaxed 112 starts, which were made by docking it at random sites. It then tried 64 changes to the lowest. Another learned potential relaxed 144 more starts. DFT relaxed 5 of the proposed structures.", "known_errors": ["Against 9 binding energies of H, O and small molecules on Ru, Rh and Ir, derived from measurements, the mean absolute error was 0.33 eV (29% of the mean size) in rev-vdW-DF2, 0.49 (43%) in r²SCAN+rVV10, 0.33 (29%) in optB88-vdW and 0.29 (25%) in RPBE. In rev-vdW-DF2, all of them were too strong. RPBE's error is mostly that of NH₃ and two alkanes, which it binds too weakly or not at all. In rev-vdW-DF2, 7 differences between them of over 0.2 eV (0.61 on average) were 25% off, and 100% had the right sign. So rev-vdW-DF2 missed our pass mark (0.2 eV and 25%, with differences under 50% off and 85% right in sign). Trends between faces are barely tested. No measured case had a halogen, a precursor or a large ligand, or was on Mo or a compound.", "A random 75 early fragments were searched again, about three times as hard and from another seed. In rev-vdW-DF2 that found a state over 0.1 eV lower (3% of a mean formation energy) in 6 of them, by at most 0.8 eV. The larger ones among them had had about 50 to 65 starts on PET-MAD, where later ones have 112."], "first_starts_that_became_something_else_on_PET-MAD": {"SiClOH* + Cl*": 9}, "formation_energy_eV": {"reaction": "H2O(g) + SiH4(g) + 2 HCl(g) → SiCl2OH* + 3.5 H2(g)", "rev-vdW-DF2": -3.73, "r²SCAN+rVV10": -3.79, "optB88-vdW": -3.83, "RPBE": -2.57, "range": "1.26 eV, 36% of their mean size (0.10 eV without RPBE)", "signs": "agree"}, "in_rev-vdW-DF2": {"bonded": "Si to 1 Mo; Cl to 1 Mo", "bonds_to_the_slab_Å": {"Si3–Mo(s)": [2.49], "Cl5–Mo(s)": [2.62]}, "own_bonds_Å": {"O1–H2": 0.97, "O1–Si3": 1.66, "Si3–Cl4": 2.11, "Si3–Cl5": 2.31}, "bader_charge_e": -0.44, "bader_charges_e": {"O1": -1.38, "H2": 0.57, "Si3": 1.79, "Cl4": -0.75, "Cl5": -0.67}, "work_function_eV": {"clean": 4.7, "with_it": 4.83}, "d_band_centre_of_the_bonded_atoms_when_clean_eV": -0.28, "largest_move_of_a_slab_atom_Å": 0.14, "wavenumbers_cm-1": "34 57 77 105 159 172 187 213 267 312 335 465 792 871 3697", "poses_and_their_eV_above_it_on_the_structures_mesh": [["Si to 1 Mo; Cl to 1 Mo", 0.0], ["O to 1 Mo; Si to 2 Mo and 2 Si", 0.02], ["Si to 1 Mo; Cl to 1 Mo", 0.05]], "structure_Å": "O1 0.00 0.00 2.91; H2 -0.12 0.06 3.87; Si3 -1.37 0.02 1.97; Cl4 -2.86 -0.79 3.23; Cl5 -1.98 2.23 2.14; Mo(s) -1.30 -0.55 -0.45; Mo(s) -2.12 2.46 -0.47"}, "run_times": ["a search for a fragment's poses with the learned potential PET-MAD (77 atoms): 439 s on 16 vCPUs (AMD EPYC).", "relaxations with a learned potential, and not DFT (77 atoms): 26 s on one shared H100.", "rev-vdW-DF2 relaxation of a slab, 6 runs (72 to 77 atoms): 31 to 142 s each on 16 vCPUs (AMD EPYC).", "rev-vdW-DF2 single point on a slab, with a search for lower electronic states, 3 runs (72 to 77 atoms): 15 to 293 s each on 16 vCPUs (AMD EPYC).", "r²SCAN+rVV10 single point on a slab, with a search for lower electronic states, 2 runs (72 to 77 atoms): 108 to 228 s each on 16 vCPUs (AMD EPYC).", "optB88-vdW single point on a slab, with a search for lower electronic states, 2 runs (72 to 77 atoms): 43 to 81 s each on 16 vCPUs (AMD EPYC).", "RPBE single point on a slab, with a search for lower electronic states, 2 runs (72 to 77 atoms): 35 to 54 s each on 16 vCPUs (AMD EPYC).", "rev-vdW-DF2 force constants of an adsorbate by finite differences in the DFT code (77 atoms): 735 s on 16 vCPUs (AMD EPYC)."]}